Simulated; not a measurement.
{"material": "amorphous SiO₂/largely crystalline HfO₂ with an oxide layer of 50% Ce and 50% Yb, at 3.6×10¹⁴ cations/cm²", "family": "thinner and thicker dipole layers between amorphous silica and largely crystalline hafnia", "design": {"dopant": "Ce", "codopant": "Yb", "share": 50, "cations": 4}, "added_cations_1e14_per_cm2": {"Ce": 1.81, "Yb": 1.81}, "method": "Learned potentials made this structure. NEP89 quenched the two films, and PET-MAD relaxed them, and then, with every mass set to 25 u, melted the middle of the stack at 5000 K, held it at 3200 K for 4.5 ps, cooled it to 1400 K in 9 ps and then to 100 K, and relaxed it. r²SCAN in VASP at 420 eV (PAW, Γ point, dipole correction) then relaxed it for up to 12 steps, towards 0.12 eV/Å. Atoms tagged 0 stayed where the potentials put them, and those tagged 2 moved as one body. A threshold shift is the vacuum step of a blank, which is the same stack with a layer of HfO₂, less this stack's. The learned potential is poor for open 4f shells, so it melted Lu in place of Yb, and only the DFT relaxation tells the two apart. There Yb is trivalent, with its 4f electrons held in the core, so their levels are left out of the gap. Our DFT code has no PAW file of Eu, Gd or Yb with 4f in the core, so VASP calculated these cells. The undoped ones are our DFT code's. The blank's layer has as many cations as this one. What HSE06 adds to the blank is taken from a blank with eight. No cell was tested for whether bonds still join the silica to the hafnia.", "check_against_measurements": "At this dose the method failed its check. With La, Al and Y, mean shifts from the blank were 0.165 V off, where predicting no shift gives 0.166, though the three came out in the measured order. From the stack with no layer, which wasn't the check's zero, they were 0.05 V off. The measured values were interpolated or scaled from other doses, and the other elements and quantities are unchecked at this one. No measured shift was compared for Ce. No measured shift was compared for Yb.", "limits": "There is no silicon channel, gate metal or fixed charge, and the layer was put at the interface by hand. The potentials have no explicit long-range electrostatics. PET-MAD's energies favour large dipoles more than r²SCAN's do, so it probably exaggerates differences between layers. The slab's free faces can set its gap. The melt's height is fixed by an assumed volume for each oxide, which the added thickness mostly repeats.", "note": "This is one small glass. Its step scatters from glass to glass by 0.6 to 1.2 V, depending on the layer, so only the mean of many is a prediction. A state's shares are of its weight inside VASP's PAW spheres, and another division would give other shares.", "zero_of_the_shifts": "The blank only adds HfO₂ to HfO₂, which should shift nothing, yet its vacuum step lies 0.21 ± 0.05 V from that of the stack with no layer, for an unknown cause. So the zero of these shifts is unsure by about that much, and those from the blank were mostly more negative than the measured ones.", "threshold_shift_of_all_cells_V": {"mean": -0.228, "standard_error": 0.074, "cells": 122, "mean_from_the_stack_with_no_layer": -0.015}, "r2SCAN": {"vacuum_step_hafnia_less_silica_eV": -3.704, "slab_gap_eV": 0.357, "highest_filled_state_shares": {"O": 0.95, "Si": 0.01, "Hf": 0.0, "Yb": 0.0, "Ce": 0.03}, "lowest_empty_state_shares": {"O": 0.01, "Si": 0.0, "Hf": 0.0, "Yb": 0.0, "Ce": 0.98}, "threshold_shift_V": 1.749, "largest_force_left_eV_per_angstrom": 0.169, "dopants": {"Ce": {"effective_coordination_number": 5.13, "oxygen_bond_angstrom": 2.203, "share_of_its_oxygens_on_Si": 0.58, "share_of_its_oxygens_on_Hf": 0.33}, "Yb": {"effective_coordination_number": 4.38, "oxygen_bond_angstrom": 2.125, "share_of_its_oxygens_on_Si": 0.4, "share_of_its_oxygens_on_Hf": 0.6}}, "Si_O_Si_bridges": 42, "oxygens_on_one_Si": 12, "O_O_bonds": 0}, "structure_from_the_learned_potentials": {"cell_angstrom": [10.5, 10.5, 28.0], "elements": "O O O O O Si O Si O O O O Si O Si O Si O Si O O O O Si O Si Si Si O Si O O O Si O Si Si O Si Si O O Si O O Si O Si O O O O O O O Si Si O O O O Si O O O O O O Si O O Si O O O O Hf O Hf Hf Hf Hf O O O O O O O Hf O O O O O O Hf O Hf Hf O O O O O O Hf O O O O Hf O Hf O O O Hf O Hf O O O O Hf O O O O O Hf Hf Hf O O Hf Hf O O Hf O Hf Hf Hf O Yb O Ce O O O O Ce Yb O", "tags": "11101000101010011001111111101001000111111101001000110011101000000100001011211122222121222121112122121111212211212121222222112212221211111211211211111111111", "positions_angstrom": [[3.282, 2.033, 13.002], [2.639, 7.735, 9.966], [5.698, 6.221, 11.539], [7.817, 4.798, 8.047], [10.408, 10.012, 11.45], [1.522, 1.25, 6.296], [5.402, 3.393, 7.79], [4.64, 0.647, 6.427], [6.053, 8.065, 15.373], [2.52, 8.545, 5.476], [4.147, 4.678, 9.828], [1.077, 5.396, 6.777], [4.452, 0.356, 9.517], [9.558, 6.74, 8.008], [8.636, 4.002, 6.891], [9.541, 0.986, 9.37], [2.027, 6.809, 11.135], [3.071, 0.876, 6.182], [10.462, 2.067, 8.65], [2.014, 10.277, 12.971], [4.721, 3.811, 12.177], [7.476, 6.792, 9.506], [5.769, 1.334, 12.5], [0.423, 3.687, 13.824], [8.217, 0.918, 11.637], [0.118, 8.914, 15.609], [7.368, 1.485, 12.889], [1.106, 8.886, 6.193], [9.704, 4.094, 14.785], [4.436, 5.568, 5.795], [0.708, 10.421, 5.733], [0.55, 3.066, 9.854], [4.964, 9.688, 5.794], [10.241, 6.297, 6.589], [1.336, 2.779, 5.69], [0.77, 9.309, 12.583], [4.509, 5.231, 11.316], [8.315, 9.302, 10.014], [4.54, 2.172, 11.936], [9.089, 0.037, 10.612], [3.166, 5.968, 11.947], [9.272, 4.99, 10.191], [2.011, 4.146, 6.323], [10.447, 9.256, 14.04], [1.316, 8.785, 7.82], [4.153, 4.334, 8.275], [3.883, 2.912, 16.853], [5.995, 3.208, 6.266], [0.04, 7.7, 5.811], [4.352, 5.691, 7.416], [1.245, 7.81, 12.18], [1.4, 8.103, 16.13], [7.597, 3.036, 6.16], [9.241, 5.176, 5.921], [2.944, 10.247, 9.321], [2.037, 1.226, 13.694], [0.193, 4.419, 10.696], [9.753, 3.099, 7.632], [0.249, 4.245, 12.302], [5.626, 4.54, 5.401], [3.855, 8.33, 7.715], [4.02, 8.399, 6.085], [4.667, 7.1, 5.349], [5.421, 1.825, 5.662], [1.115, 1.322, 7.841], [5.334, 9.78, 10.284], [2.792, 3.655, 7.676], [5.012, 0.698, 8.012], [2.661, 8.774, 8.737], [3.067, 4.83, 5.281], [4.242, 1.741, 10.41], [8.626, 5.834, 8.977], [2.362, 1.126, 15.271], [7.674, 3.031, 13.099], [2.235, 1.939, 22.718], [2.322, 5.529, 19.057], [3.916, 9.491, 18.573], [7.576, 5.394, 16.888], [7.484, 8.337, 22.291], [2.233, 5.75, 21.196], [0.484, 8.338, 22.293], [0.484, 3.086, 22.293], [7.484, 6.864, 20.903], [9.298, 0.295, 19.013], [0.483, 9.588, 20.708], [0.489, 2.475, 17.095], [0.485, 1.615, 20.903], [5.735, 7.192, 22.717], [0.485, 4.338, 20.71], [5.73, 6.686, 16.601], [9.232, 9.631, 22.664], [9.246, 8.04, 15.856], [4.213, 7.841, 17.532], [0.448, 5.715, 17.281], [9.233, 1.939, 22.717], [9.204, 2.975, 18.8], [3.985, 8.337, 22.294], [7.483, 1.614, 20.903], [5.788, 1.66, 16.823], [5.733, 5.75, 21.195], [7.699, 2.789, 16.79], [2.27, 3.049, 18.765], [5.722, 5.396, 18.966], [5.697, 5.289, 15.03], [2.234, 7.19, 22.719], [2.075, 8.253, 18.794], [5.733, 0.501, 21.192], [9.234, 7.19, 22.718], [4.164, 0.366, 17.145], [7.149, 7.702, 17.83], [3.982, 4.336, 20.712], [0.506, 9.464, 18.648], [7.483, 9.588, 20.707], [2.314, 6.783, 17.408], [3.982, 9.587, 20.71], [7.464, 0.258, 17.091], [2.231, 9.632, 22.667], [2.233, 0.501, 21.194], [0.484, 6.865, 20.904], [9.234, 0.502, 21.192], [5.734, 1.941, 22.718], [5.733, 4.382, 22.669], [5.754, 10.234, 19.103], [9.119, 5.467, 19.082], [7.484, 3.086, 22.293], [3.984, 1.614, 20.904], [0.023, 10.218, 16.69], [3.984, 6.863, 20.907], [7.482, 4.337, 20.71], [2.231, 4.381, 22.67], [7.425, 4.121, 18.554], [9.234, 5.751, 21.194], [7.572, 9.441, 18.613], [1.889, 4.19, 14.474], [3.782, 5.466, 16.849], [2.392, 1.617, 17.177], [4.016, 4.188, 18.537], [9.233, 4.38, 22.666], [2.171, 0.301, 18.869], [9.2, 1.557, 17.337], [5.734, 9.632, 22.666], [0.498, 4.079, 18.574], [9.057, 6.68, 17.425], [3.984, 3.086, 22.294], [7.616, 0.589, 14.229], [7.557, 3.988, 14.861], [1.169, 5.682, 10.374], [3.996, 4.019, 14.697], [5.677, 2.592, 15.121], [5.765, 2.849, 18.514], [9.464, 8.229, 18.671], [0.65, 2.056, 13.593], [6.69, 8.133, 10.847], [7.662, 9.035, 14.491], [7.603, 8.302, 12.655]]}, "structure_after_r2SCAN": {"cell_angstrom": [10.5, 10.5, 28.0], "elements": "O O O O O Si O Si O O O O Si O Si O Si O Si O O O O Si O Si Si Si O Si O O O Si O Si Si O Si Si O O Si O O Si O Si O O O O O O O Si Si O O O O Si O O O O O O Si O O Si O O O O Hf O Hf Hf Hf Hf O O O O O O O Hf O O O O O O Hf O Hf Hf O O O O O O Hf O O O O Hf O Hf O O O Hf O Hf O O O O Hf O O O O O Hf Hf Hf O O Hf Hf O O Hf O Hf Hf Hf O Yb O Ce O O O O Ce Yb O", "tags": "11101000101010011001111111101001000111111101001000110011101000000100001011211122222121222121112122121111212211212121222222112212221211111211211211111111111", "positions_angstrom": [[3.364, 1.961, 12.983], [2.682, 7.735, 9.977], [5.735, 6.195, 11.561], [7.817, 4.798, 8.047], [10.426, 9.786, 11.201], [1.522, 1.25, 6.296], [5.402, 3.393, 7.79], [4.64, 0.647, 6.427], [6.175, 8.088, 15.251], [2.52, 8.545, 5.476], [4.15, 4.694, 9.822], [1.077, 5.396, 6.777], [4.408, 0.369, 9.485], [9.558, 6.74, 8.008], [8.636, 4.002, 6.891], [9.497, 1.04, 9.397], [2.076, 6.751, 11.096], [3.071, 0.876, 6.182], [10.462, 2.067, 8.65], [2.043, 10.242, 12.669], [4.727, 3.786, 12.124], [7.484, 6.759, 9.557], [5.829, 1.343, 12.316], [0.486, 3.625, 13.716], [8.346, 0.685, 11.776], [0.142, 8.863, 15.421], [7.385, 1.471, 12.797], [1.106, 8.886, 6.193], [9.778, 3.999, 14.703], [4.436, 5.568, 5.795], [0.708, 10.421, 5.733], [0.59, 3.035, 9.849], [4.964, 9.688, 5.794], [10.241, 6.297, 6.589], [1.336, 2.779, 5.69], [0.805, 9.228, 12.386], [4.55, 5.228, 11.282], [8.183, 9.351, 9.853], [4.551, 2.154, 11.844], [9.08, -0.044, 10.519], [3.205, 5.927, 11.955], [9.319, 4.986, 10.166], [2.011, 4.146, 6.323], [10.529, 9.268, 13.876], [1.316, 8.785, 7.82], [4.153, 4.334, 8.275], [3.945, 2.816, 16.493], [5.995, 3.208, 6.266], [0.04, 7.7, 5.811], [4.352, 5.691, 7.416], [1.275, 7.694, 12.173], [1.379, 8.144, 16.191], [7.597, 3.036, 6.16], [9.241, 5.176, 5.921], [2.906, 10.256, 9.308], [2.071, 1.113, 13.524], [0.238, 4.404, 10.633], [9.753, 3.099, 7.632], [0.297, 4.256, 12.245], [5.626, 4.54, 5.401], [3.855, 8.33, 7.715], [4.02, 8.399, 6.085], [4.667, 7.1, 5.349], [5.421, 1.825, 5.662], [1.115, 1.322, 7.841], [5.261, 9.828, 10.321], [2.792, 3.655, 7.676], [5.012, 0.698, 8.012], [2.661, 8.774, 8.737], [3.067, 4.83, 5.281], [4.174, 1.776, 10.341], [8.626, 5.834, 8.977], [2.316, 0.818, 15.091], [7.798, 3.005, 12.866], [2.369, 1.735, 22.406], [2.456, 5.363, 18.788], [4.066, 9.402, 18.27], [7.69, 5.272, 16.633], [7.619, 8.133, 21.978], [2.367, 5.546, 20.883], [0.618, 8.134, 21.981], [0.619, 2.882, 21.981], [7.619, 6.66, 20.59], [9.441, 0.126, 18.75], [0.618, 9.384, 20.396], [0.62, 2.338, 16.868], [0.619, 1.411, 20.591], [5.87, 6.988, 22.405], [0.619, 4.134, 20.398], [5.855, 6.636, 16.378], [9.366, 9.427, 22.352], [9.322, 7.907, 15.609], [4.302, 7.749, 17.249], [0.594, 5.596, 17.045], [9.368, 1.735, 22.404], [9.308, 2.822, 18.533], [4.119, 8.133, 21.982], [7.618, 1.41, 20.59], [5.988, 1.557, 16.345], [5.868, 5.546, 20.883], [7.826, 2.675, 16.49], [2.417, 2.908, 18.496], [5.846, 5.22, 18.701], [5.798, 5.36, 14.782], [2.368, 6.986, 22.407], [2.249, 8.098, 18.645], [5.867, 0.297, 20.88], [9.368, 6.986, 22.406], [4.349, 0.306, 16.877], [7.3, 7.535, 17.624], [4.116, 4.132, 20.4], [0.666, 9.276, 18.314], [7.618, 9.384, 20.395], [2.437, 6.667, 17.249], [4.116, 9.383, 20.397], [7.598, 0.134, 16.85], [2.366, 9.428, 22.355], [2.368, 0.298, 20.881], [0.619, 6.661, 20.592], [9.368, 0.298, 20.88], [5.868, 1.737, 22.405], [5.868, 4.178, 22.357], [5.897, 10.049, 18.83], [9.249, 5.293, 18.788], [7.618, 2.882, 21.981], [4.118, 1.41, 20.592], [-0.028, 10.161, 16.454], [4.118, 6.659, 20.594], [7.616, 4.133, 20.398], [2.365, 4.177, 22.358], [7.538, 3.961, 18.243], [9.369, 5.547, 20.882], [7.727, 9.296, 18.333], [1.936, 4.132, 14.383], [3.904, 5.375, 16.619], [2.54, 1.494, 16.906], [4.153, 4.016, 18.211], [9.368, 4.176, 22.354], [2.3, 0.14, 18.55], [9.313, 1.426, 17.081], [5.869, 9.428, 22.354], [0.619, 3.914, 18.276], [9.192, 6.523, 17.16], [4.118, 2.882, 21.982], [7.415, 0.71, 14.283], [7.639, 4.026, 14.596], [1.253, 5.631, 10.303], [4.057, 4.11, 14.474], [5.776, 2.743, 14.827], [5.875, 2.709, 18.103], [9.619, 8.071, 18.378], [0.719, 2.004, 13.447], [6.635, 8.166, 10.782], [7.74, 9.098, 14.373], [7.708, 8.358, 12.58]]}, "run_times": ["melt and quench of 2 cells with the learned potential PET-MAD, 64 runs (155 atoms): 1,972 to 4,486 s each on 4 vCPUs (AMD EPYC, Intel Xeon).", "r²SCAN relaxation in VASP, 128 runs (155 atoms): 1,279 to 12,850 s each on 16 vCPUs (AMD EPYC, Intel Xeon).", "HSE06 single point in VASP, 4 runs (155 atoms): 1,274 to 2,523 s each on 16 vCPUs (AMD EPYC, Intel Xeon)."]}